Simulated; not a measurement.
{"formula": "RbCePo2", "space_group": "P6_3/mmc", "property": "effective masses", "method": {"name": "r²SCAN+rVV10 without spin–orbit coupling or phonons, as the bare bands' conductivity masses, averaged over each edge's carriers at 300 K", "program": "The DFT code and BoltzTraP2 26.3.1"}, "notes": ["A carrier's mass is the harmonic mean over directions.", "The distance to the next band is the least at one k-point, among the states within 0.1 eV of the edge.", "The masses are averaged over magnetic domains.", "Spin–orbit coupling on its heavy atoms can change the masses markedly.", "Spin–orbit coupling splits a degenerate valence top, and can make the holes' density-of-states mass lighter.", "The moments are held in their order, which a real crystal may have lost at 300 K. Another order, even of nearly the same energy, can halve or double a heavy mass.", "Values are capped at 50 mₑ. A heavier mass is only rough, and the interpolation's noise can make it far too light.", "The remaining notes are on the crystal's structure and ground state.", "Nearly all the compounds of Po from which the hull is built are copies of like elements' compounds, so a missing competing phase is likelier than usual.", "r²SCAN leaves the 4f electron of trivalent Ce at the Fermi level, which can make an insulator a metal. A partly filled 4f shell has several states in r²SCAN, and a calculation can end in one that is up to 0.1 eV per atom above the lowest.", "r²SCAN+rVV10 can choose the wrong magnetic order, or give one to a crystal that really has none."], "caution": "Some of these results are doubtful; see the notes after them.", "values": {"electron_mass_mₑ": 20, "electron_masses_by_direction_mₑ": {"in the ab plane": 13, "along c": "over 50"}, "electron_density_of_states_mass_mₑ": 22, "effective_density_of_conduction_states_at_300_K_per_cm3": 2.6e+21, "distance_to_the_next_conduction_band_of_its_spin_eV": 0.0, "hole_mass_mₑ": "over 50", "hole_masses_by_direction_mₑ": {"in the ab plane": "over 50", "along c": "over 50"}, "hole_density_of_states_mass_mₑ": 27, "effective_density_of_valence_states_at_300_K_per_cm3": 3.5e+21, "distance_to_the_next_valence_band_of_its_spin_eV": 0.0}, "structure": {"cell": {"a": 4.728, "c": 17.349}, "sites": [["Rb", "2c", "1/3", "2/3", 0.25], ["Ce", "2a", 0, 0, 0], ["Po", "4f", "1/3", "2/3", 0.6051]], "relaxed_in": "r²SCAN+rVV10", "starting_structure": "a calculated one, made by putting other elements into a structure from the Materials Project or the Crystallography Open Database, with its cell estimated from like compounds, by learned potentials and a fit to DFT's volumes"}, "ground_state": {"method": "r²SCAN+rVV10", "program": "dft", "energy_above_hull_meV_per_atom": 0, "magnetic_order": "antiferromagnetic", "kind_of_order_is_decided_in_this_method": false}, "notes_on_the_results": {"notes": ["Electrons: 13.1 mₑ in the ab plane and 800 along c, with a harmonic mean of 19.5. Their density-of-states mass, with all bands and valleys, is 22.0 mₑ. Two bands of one spin meet at the edge, to within 5 meV.", "Holes: 150 mₑ in the ab plane and 33000 along c, with a harmonic mean of 230. Their density-of-states mass, with all bands and valleys, is 26.6 mₑ. Two bands of one spin meet at the edge, to within 5 meV.", "The gap of these bands, 1.02 eV, is well under HSE06's, 1.98, so their edges may be other states than the real ones, or have other shapes.", "The conduction band may be cerium's 4f, which r²SCAN misplaces.", "The magnetic cell is twice as large as the crystal's primitive cell. That folds the bands, so the next band can be the same one, brought from another wavevector.", "The remaining notes are on the crystal's structure and ground state.", "Two compounds that might be among its lowest competing phases, Ce₅Po₃ (structure by analogy, space group Pnma, with 32 atoms in its primitive cell) and Ce₁₀Po₁₉ (structure by analogy, space group P4_2/n, with 58 atoms in its primitive cell), went uncalculated, so the energy above the hull may be too low.", "The magnetic order is undecided, since the states that were compared may fill their orbitals differently.", "Relaxing the crystal in its magnetic order failed or led to another order, so its structure is not its own minimum.", "The ground state's band edges weren't searched for again with spin–orbit coupling, so its gap with that may be too wide.", "Beside the open 4f shell of trivalent Ce, the gap in r²SCAN+rVV10 usually opens at the 4f levels, and one of this size was typically a third of HSE06's in our tests."], "on_the_method": {"known_error": "We have no test on magnets or on bands as narrow as its electrons' and holes', whose masses depend strongly on the functional, and whose real carriers often hop as small polarons."}}, "run_times": {"this_property": ["r²SCAN+rVV10 single point with band energies, 5 runs (16 atoms, 64 k-points, spin-polarised): from 5.3 min to 11 min (both of those: bands at 320 k-points) on 16 vCPUs, summing to 41 min.", "BoltzTraP2, band interpolation and Boltzmann transport (16 atoms, 24 bands, 202 irreducible k-points): 4 s on 4 vCPUs (AMD EPYC).", "Together these used 11 vCPU-hours."]}}